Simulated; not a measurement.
{"formula": "Cd2OS", "space_group": "Cmc2_1", "property": "orbital make-up of the electronic states", "method": {"name": "r²SCAN, with Löwdin's projections of the states", "program": "our DFT code", "known_error": "In our tests on 61 crystals, our DFT code and VASP agreed within 0.05 eV on a centre and 1 point on a share nine times in ten, but another choice of orbitals often changes a share by 10 to 60% of itself, and typically moves a centre by 0.1 eV, or by 0.3 for an early metal's d and 0.7 for a metal's p."}, "notes": ["Our DFT code projects the states on free atoms' orbitals, made orthogonal by Löwdin's method, and our own script averages over energy, so counts and shares are approximate.", "A shell's centre is the mean energy of the middle 80% of its filled states, over all its element's atoms, and its marks are the means around their 10% and 90% points. Its count includes its share of the bonds, so a formally empty shell has one too.", "What a shell has below the lowest energy that is counted, as in the 2s bands of N, O and F, is left out, so its count can be short.", "In our tests against measurement (in arXiv:1505.05245 and arXiv:2007.11150), r²SCAN put the d states of Zn and Cd 1.6 to 3.2 eV too high.", "Energies are from the valence-band top, and states are counted down to −12 eV, or −17 for Cd 4d. A shell may have gaps between its marks, so its centre is a mean and needn't be a level. Weight in a distant band can pull a mark far out, and the centre too.", "The shares of the highest filled and the lowest empty state are means over any states that are degenerate with them. Those within 0.3 eV can differ, since a flatter band nearby can outweigh that state.", "The remaining notes are on the crystal's structure and ground state.", "The gap of an oxide of Zn, Cd, In or tetravalent Sn in r²SCAN is often half the real one."], "caution": "Some of these results are doubtful; see the notes after them.", "structure": {"cell": {"a": 3.66, "b": 13.643, "c": 6.087}, "sites": [["Cd", "4a", 0, 0.0644, 0], ["Cd", "4a", 0, 0.3306, 0.0594], ["O", "4a", 0, 0.0795, 0.6419], ["S", "4a", 0, 0.3188, 0.6351]], "relaxed_in": "r²SCAN", "starting_structure": "a calculated one from the Open Quantum Materials Database"}, "values": {"filled_shells": {"Cd 4d": {"electrons_per_atom": 9.9, "centre_eV": -7.48, "lower_mark_eV": -7.9, "upper_mark_eV": -6.5}, "O 2p": {"electrons_per_atom": 5.3, "centre_eV": -2.46, "lower_mark_eV": -5.8, "upper_mark_eV": -1.0}, "S 3p": {"electrons_per_atom": 5.2, "centre_eV": -2.1, "lower_mark_eV": -5.1, "upper_mark_eV": -0.6}}, "shares_within_0.3_eV_of_the_valence_band_top_percent": {"S 3p": 80, "O 2p": 12, "Cd 4d": 7, "the rest": 2}, "shares_within_0.3_eV_of_the_conduction_band_bottom_percent": {"S 3p": 8, "O 2p": 4, "Cd 4d": 1, "the rest": 87}, "shares_of_the_highest_filled_state_percent": {"S 3p": 75, "O 2p": 17, "Cd 4d": 7, "the rest": 1}, "shares_of_the_lowest_empty_state_percent": {"S 3p": 1, "O 2p": 1, "the rest": 98}}, "ground_state": {"method": "r²SCAN", "program": "our DFT code", "energy_above_hull_meV_per_atom": 94, "magnetic_order": "none"}, "notes_on_the_results": {"notes": ["The rest of the states lies in shells that aren't named, such as most elements' outer s, or in no orbital, as between the atoms. At the conduction-band bottom it is so large that the named shells are a poor description. Most metals' empty p shells aren't projected on, so their neighbours' counts and shares take in part of that weight.", "The remaining notes are on the crystal's structure and ground state.", "Another structure of this formula, one from Alexandria in space group I-42d, lies 22 meV per atom below the crystal."]}, "run_times": {"this_property": ["Our DFT code, r²SCAN single point with density of states (8 atoms, 320 k-points, 2,304-point k-mesh for the density of states): 28 s on 16 vCPUs (AMD EPYC)."]}}